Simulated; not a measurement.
{"formula": "FrPbBiCl6", "space_group": "P312", "property": "electric field gradients and quadrupole couplings", "method": {"name": "r²SCAN+rVV10", "program": "dft", "known_error": "In our tests on 74 crystals, 83 quadrupole couplings of various elements lay typically 10% from the measured ones, and within 25% four times in five, though small ones can be far off."}, "notes": ["The gradients are for atoms at rest. Vzz is the tensor's principal value of largest size. A coupling is the size of eQVzz/h, for the isotope's tabulated quadrupole moment Q (Stone, IAEA, INDC(NDS)-0833, 2021, and for Bi arXiv:2503.19488). The gradients are calculated with harder PAW data than usual, which can change the gradients at elements other than Bi by about a tenth.", "Spin–orbit coupling is left out, which can move the gradients at and beside Pb and Bi. In our tests it moved some heavy elements' by next to nothing, and Bi's in Bi₂Se₃ by over half.", "The remaining notes are on the crystal's structure and ground state.", "Nearly all the compounds of Fr from which the hull is built are copies of like elements' compounds, so a missing competing phase is likelier than usual.", "Without spin–orbit coupling, the gap in r²SCAN+rVV10 of a compound of Pb, Bi or Po can be far wider than the real one, as it is in PbTe and Bi₂Te₃.", "With spin–orbit coupling a gap in r²SCAN+rVV10 is usually too narrow, so it needn't be nearer the real one than the gap without."], "caution": "Some of these results are doubtful; see the notes after them.", "values": {"sites": {"Fr": {"Vzz_1e21_V_per_m2": -2.47, "asymmetry": 0.0}, "Pb": {"Vzz_1e21_V_per_m2": 3.06, "asymmetry": 0.0}, "Bi": {"Vzz_1e21_V_per_m2": -0.31, "asymmetry": 0.0, "Vzz_axis": "along c", "isotope": "209Bi", "quadrupole_coupling_size_MHz": 3.14, "highest_NQR_line_MHz": 0.524}, "Cl": {"Vzz_1e21_V_per_m2": 7.19, "asymmetry": 0.86, "isotope": "35Cl", "quadrupole_coupling_size_MHz": 14.2, "highest_NQR_line_MHz": 7.93}}}, "structure": {"cell": {"a": 7.366, "c": 7.393}, "sites": [["Fr", "1a", 0, 0, 0], ["Pb", "1d", "1/3", "2/3", 0.5], ["Bi", "1f", "2/3", "1/3", 0.5], ["Cl", "6l", 0.3915, 0.0171, 0.7186]], "relaxed_in": "r²SCAN+rVV10", "starting_structure": "a guess, made by putting other elements into another crystal's structure, with its cell estimated from like compounds, by learned potentials and a fit to DFT's volumes"}, "ground_state": {"method": "r²SCAN+rVV10", "program": "dft", "energy_above_hull_meV_per_atom": 71, "magnetic_order": "none"}, "notes_on_the_results": {"notes": ["By Löwdin's projections, Bi's p orbital along the axis of Vzz holds 0.59 electrons, and the two across it 0.60 each on average. These counts move charge from anions to cations, so they compare only between sites with like neighbours, and to about 0.03 electron. In our tests an imbalance of under 0.2 electron followed the gradient poorly.", "Where the asymmetry is near 1, Vzz's sign and axis say little."]}, "run_times": {"this_property": ["r²SCAN+rVV10 single point with electric field gradients (9 atoms, 5×5×5 k-mesh, 800 eV cutoff): 81 s on 4 vCPUs (Intel Xeon).", "r²SCAN+rVV10 single point (9 atoms, 5×5×5 k-mesh): 26 s on 4 vCPUs (AMD EPYC).", "Together these used 7.1 vCPU-minutes."]}}